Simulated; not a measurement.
{"formula": "Ba2MgSnS5", "space_group": "Cmc2_1", "property": "band gap under pressure", "method": {"name": "r²SCAN+rVV10, from cells of slightly less and more volume with the shape and atoms relaxed, at 0 K", "program": "dft", "known_error": "In our tests of r²SCAN on nine mostly stiff crystals without moments, the gap's dE/d ln V was on average 1.0 eV from the measured one and its dE/dP 7 meV per GPa, though a soft crystal's error per GPa can be many times that."}, "notes": ["The slopes leave out spin–orbit coupling, which can change them."], "caution": "Some of these results are doubtful; see the notes after them.", "values": {"gap_slope_with_pressure_meV_per_GPa": -8.6, "gap_slope_with_log_volume_eV": 0.35, "least_direct_gap_slope_with_log_volume_eV": 0.35, "hydrostatic_bulk_modulus_GPa": 40.6}, "structure": {"cell": {"a": 3.997, "b": 18.593, "c": 12.55}, "sites": [["Ba", "4a", 0, 0.1267, 0], ["Ba", "4a", 0, 0.133, 0.3701], ["Mg", "4a", 0, 0.2245, 0.65], ["Sn", "4a", 0, 0.4377, 0.2373], ["S", "4a", 0, 0.0397, 0.6259], ["S", "4a", 0, 0.2941, 0.0266], ["S", "4a", 0, 0.3156, 0.2979], ["S", "4a", 0, 0.3535, 0.6817], ["S", "4a", 0, 0.4984, 0.4029]], "relaxed_in": "r²SCAN+rVV10", "starting_structure": "a calculated one from the Alexandria database"}, "ground_state": {"method": "r²SCAN+rVV10", "program": "dft", "energy_above_hull_meV_per_atom": 72, "band_gap_eV": 0.66, "band_gap_with_spin_orbit_eV": 0.64, "magnetic_order": "none"}, "notes_on_the_results": {"notes": ["With 2% less and more volume (steps of 0.02 in ln V), and the shape and atoms relaxed, the pressure changes by +0.85 and −0.78 GPa, which is a bulk modulus of 40.6 GPa. Each 1% of volume changes a by 0.17%, b by 0.59% and c by 0.24%.", "The r²SCAN+rVV10 gap changes by −5 meV when squeezed and by +9 meV when stretched, so dE/d ln V is 0.35 eV and dE/dP is −8.6 meV per GPa. The two sides differ, so that slope is rough.", "The gap stays direct, so the least direct gap has nearly the same slope.", "A slope of under 1 eV in the volume is within the method's error, so even its sign is unsure.", "The remaining notes are on the crystal's structure and ground state.", "At its size, the gap in r²SCAN+rVV10 is typically 20 to 40% too narrow, by our tests, and can be under half the real one."]}, "run_times": {"this_property": ["r²SCAN+rVV10 relaxation in a fixed cell, 8 runs (18 atoms, 80 k-points): from 23 s (5 steps) to 74 s (7 steps) on 16 vCPUs, summing to 4.4 min.", "r²SCAN+rVV10 single point with band energies, 3 runs (18 atoms, 80 k-points, bands at 54 k-points): 22 to 31 s each on 16 vCPUs, summing to 76 s.", "Together these used 90 vCPU-minutes."]}}